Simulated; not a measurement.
{"formula": "Cu2NiF6", "space_group": "C2/c", "property": "Bader charges", "method": {"name": "r²SCAN+U (U = 3 eV on Cu and 2.4 eV on Ni), with Bader's analysis of the density", "program": "our DFT code", "known_error": "In our tests on over 100 crystals, our DFT code's and VASP's mean charges of an element differed by 0.01 e in the median, and by about 0.3 e at most, in perchlorates, where our DFT code's match a calculation with all the electrons."}, "notes": ["A Bader charge is not an oxidation state: in a salt it's usually smaller, and in an alloy it also counts how the atoms share the space.", "Our own script averages the atoms' charges, and gives any maximum of the density on a bond between two like atoms of a non-metal or metalloid to those atoms.", "The remaining notes are on the crystal's structure and ground state.", "In our tests on five chlorides and bromides, the gap in r²SCAN with a U was up to 1.5 eV too narrow. We have tested no fluoride, whose gap may be several eV too narrow.", "r²SCAN+U can choose the wrong magnetic order, or give one to a crystal that really has none.", "Where Cu is beyond divalent, the gap and the moments can be false: r²SCAN with a U gave both to LaCuO₃, whose films are paramagnetic metals (Wang et al., arXiv:2504.07369, 2025)."], "values": {"mean_charges_e": {"Cu": 1.42, "Ni": 1.52, "F": -0.73}, "mean_basin_volumes_Å3": {"Cu": 9.5, "Ni": 8.8, "F": 12.5}}, "structure": {"cell": {"a": 8.7, "b": 10.117, "c": 4.937, "beta": 109.18}, "sites": [["Cu", "8f", 0.1394, 0.1002, 0.1083], ["Ni", "4e", 0, 0.4106, 0.25], ["F", "8f", 0.099, 0.0879, 0.5707], ["F", "8f", 0.1371, 0.4391, 0.6635], ["F", "8f", 0.137, 0.281, 0.143]], "relaxed_in": "r²SCAN+U (U = 3 eV on Cu and 2.4 eV on Ni)", "starting_structure": "a calculated one from the Alexandria database"}, "ground_state": {"method": "r²SCAN+U", "program": "our DFT code", "energy_above_hull_meV_per_atom": 88, "magnetic_order": "antiferromagnetic"}, "run_times": {"this_property": ["Our DFT code, r²SCAN+U single point with Bader charges (18 atoms, 200 k-points, spin-polarised): 63 s on 16 vCPUs (AMD EPYC)."]}}